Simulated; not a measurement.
{"formula": "InAs", "space_group": "F-43m", "property": "the elastic constants, and the bulk, shear and Young's moduli", "method": {"name": "small strains, starting from the crystal as relaxed in RPBE", "program": "our DFT code", "run_in": "RPBE", "as_run": ["Our DFT code strained the relaxed crystal, in RPBE."], "in_general": "The cell is strained slightly along each independent direction, its atoms are relaxed, and the elastic constants are read from the stresses, in the ground state's own method and magnetic order. The moduli are Hill's means for a dense polycrystal at 0 K. They say how a perfect crystal gives at first, and nothing of when it yields or breaks. Our DFT code, VASP or ABINIT gives the forces and stresses, and our own scripts fit the constants to them. Outside our DFT code they also relax the atoms, and they correct VASP's stress for its cutoff."}, "notes": ["Our DFT code strained the relaxed crystal, in RPBE."], "structure": {"cell": {"a": 6.255}, "sites": [["In", "4a", 0, 0, 0], ["As", "4c", 0.25, 0.25, 0.25]], "relaxed_in": "RPBE", "starting_structure": "a measured one from the Crystallography Open Database"}, "values": {"bulk_modulus_in_GPa": 44, "shear_modulus_in_GPa": 25, "Young's_modulus_in_GPa": 62}, "notes_on_the_results": {"notes": ["Elastic constants in GPa (atoms relaxed under strains of about 2%): C₁₁ = 65.4, C₁₂ = 32.6, C₄₄ = 32.1.", "A polycrystal, by Hill's mean: bulk modulus 43.5 GPa, shear modulus 24.5 GPa, Young's modulus 61.9 GPa, Poisson's ratio 0.26."]}, "run_times": {"this_calculation": ["Our DFT code, RPBE relaxation in a fixed cell for the elastic constants, 2 runs (2 atoms, 19×19×19 k-mesh, 3 steps): 14 to 24 s each on 16 vCPUs (Intel Xeon)."]}}